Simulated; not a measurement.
{"formula": "NbPdSi", "space_group": "Pnma", "property": "electric field gradients and quadrupole couplings", "method": {"name": "r²SCAN", "program": "dft", "known_error": "In our tests on 74 crystals, 83 quadrupole couplings of various elements lay typically 10% from the measured ones, and within 25% four times in five, though small ones can be far off."}, "notes": ["The gradients are for atoms at rest. Vzz is the tensor's principal value of largest size. A coupling is the size of eQVzz/h, for the isotope's tabulated quadrupole moment Q (Stone, IAEA, INDC(NDS)-0833, 2021)."], "caution": "Some of these results are doubtful; see the notes after them.", "values": {"sites": {"Nb": {"Vzz_1e21_V_per_m2": -2.64, "asymmetry": 0.52, "Vzz_axis": "at 62° to its shortest bond (to Si)", "isotope": "93Nb", "quadrupole_coupling_size_MHz": 20.4, "highest_NQR_line_MHz": 3.32}, "Pd": {"Vzz_1e21_V_per_m2": null}, "Si": {"Vzz_1e21_V_per_m2": 1.21, "asymmetry": 0.06}}}, "structure": {"cell": {"a": 6.462, "b": 3.754, "c": 7.449}, "sites": [["Nb", "4c", 0.0275, 0.25, 0.1637], ["Pd", "4c", 0.1479, 0.25, 0.5625], ["Si", "4c", 0.2692, 0.25, 0.8697]], "relaxed_in": "r²SCAN", "starting_structure": "a calculated one from the Materials Project"}, "ground_state": {"method": "r²SCAN", "program": "dft", "energy_above_hull_meV_per_atom": 0, "magnetic_order": "none"}, "notes_on_the_results": {"notes": ["In 10²¹ V/m², Vzz comes out as −1.27 (asymmetry 0.42) at Pd. That isn't given as a value, since it's what is left of large parts that cancel, on which our codes have disagreed.", "By Löwdin's projections, Nb's d orbitals hold 4.36 electrons, and dxy + dx²−y² − (dxz + dyz)/2 − dz² is −0.01, with z along the axis of Vzz. These counts move charge from anions to cations, so they compare only between sites with like neighbours, and to about 0.03 electron. A positive imbalance makes Vzz more positive, but uneven p orbitals, which aren't counted, often outweigh it.", "At Si, a coarser mesh of k-points may change the gradient by up to a quarter, or by 0.04 × 10²¹ V/m² where it is small."]}, "run_times": {"this_property": ["r²SCAN single point with electric field gradients, 2 runs (12 atoms): 8 s (1,008 k-points) and 11 s (500 k-points) on 16 vCPUs (AMD EPYC).", "r²SCAN single point (12 atoms, 500 k-points): 8 s on 16 vCPUs (AMD EPYC).", "Together these used 7.2 vCPU-minutes."]}}